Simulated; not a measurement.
{"formula": "Mg14CoCrO16", "space_group": "Pmmm", "property": "band gap", "method": {"name": "HSE06, without phonons or spin–orbit coupling", "program": "dft", "known_error": "In our tests HSE06 left no gap in two magnets that are measured to have one of about 1 eV or more."}, "notes": ["The calculation keeps the crystal's symmetry, so it could miss a gap that needs orbitals or charges to order, or atoms to pair.", "The remaining notes are on the crystal's structure and ground state.", "r²SCAN+U can choose the wrong magnetic order, or give one to a crystal that really has none."], "caution": "The crystal's structure or ground state is in some doubt; see the notes after the results.", "values": {"band_gap_eV": 0.0, "sizes_of_the_largest_moments_within_atomic_spheres_μB": {"Cr": 2.77, "Co": 2.19}}, "structure": {"cell": {"a": 4.214, "b": 8.411, "c": 8.441}, "sites": [["Mg", "1a", 0, 0, 0], ["Mg", "1c", 0, 0, 0.5], ["Mg", "2o", 0.5, 0.2518, 0], ["Mg", "2p", 0.5, 0.2496, 0.5], ["Mg", "2s", 0.5, 0, 0.2488], ["Mg", "2t", 0.5, 0.5, 0.2447], ["Mg", "4u", 0, 0.2509, 0.2459], ["Co", "1e", 0, 0.5, 0], ["Cr", "1g", 0, 0.5, 0.5], ["O", "1b", 0.5, 0, 0], ["O", "1d", 0.5, 0, 0.5], ["O", "1f", 0.5, 0.5, 0], ["O", "1h", 0.5, 0.5, 0.5], ["O", "2m", 0, 0.2411, 0], ["O", "2n", 0, 0.2539, 0.5], ["O", "2q", 0, 0, 0.2533], ["O", "2r", 0, 0.5, 0.2638], ["O", "4v", 0.5, 0.2509, 0.2506]], "relaxed_in": "r²SCAN+U (U = 2.3 eV on Co and 1 eV on Cr)", "starting_structure": "a calculated one from the Materials Project"}, "ground_state": {"method": "r²SCAN+U", "program": "dft", "energy_above_hull_meV_per_atom": 53, "band_gap_eV": 0.0, "magnetic_order": "ferromagnetic", "kind_of_order_is_decided_in_this_method": false}, "notes_on_the_results": {"notes": ["Neither spin has a gap at the Fermi level in HSE06.", "The remaining notes are on the crystal's structure and ground state.", "The lowest calculated mixture of competing phases rests on the fitted energy of Co, with which that metal's compounds are usually off by 0.1 eV for each of its atoms, and seldom by over 0.3. Alloys and other metal-rich compounds of Co are left out in r²SCAN+U, and one of them might lower the mixture.", "The magnetic order is undecided, since the lowest states are too close to rank with confidence.", "The crystal comes out as a metal with its U, which suits insulators: a U favours moments, and an order of charges or orbitals that would open a gap can be missed."]}, "run_times": {"this_property": ["HSE06 single point with band energies, 2 runs (32 atoms, 72 k-points, bands at 4 k-points, spin-polarised): 76 to 94 s each on 32 vCPUs (AMD EPYC).", "PBEsol+U single point, 2 runs (32 atoms, 8 k-points, spin-polarised): 14 to 16 s each on 4 vCPUs (AMD EPYC).", "PBEsol+U search for the lowest filling of the orbitals (32 atoms, 8 k-points, spin-polarised, light settings): 3.3 min on 4 vCPUs (AMD EPYC).", "Together these used 1.8 vCPU-hours."]}}